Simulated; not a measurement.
{"formula": "TlMgSbCl6", "space_group": "P312", "property": "spin–orbit splittings at the band edges", "method": {"name": "r²SCAN with spin–orbit coupling", "program": "dft", "known_error": "In our tests on 11 semiconductors with no atom heavier than tellurium, r²SCAN's split-off energies were typically 5% under the measured ones (in Carrier and Wei, arXiv:cond-mat/0403409), while its gaps are usually too narrow, and its spin splittings have had only one test against measurement (Sakano et al., arXiv:1205.3005)."}, "notes": ["The bands, and so the gap, were made self-consistent with spin–orbit coupling, with no atom moved.", "Coordinates of k are in the reciprocal axes of the conventional cell.", "The remaining notes are on the crystal's structure and ground state.", "Without spin–orbit coupling, the gap in r²SCAN+rVV10 of a halide of Tl or Pb is typically about 10% too narrow.", "With spin–orbit coupling a gap in r²SCAN+rVV10 is usually too narrow, so it needn't be nearer the real one than the gap without."], "values": {"r²SCAN_gap_without_the_coupling_eV": 3.37, "r²SCAN_gap_with_the_coupling_eV": 3.12, "valence_top_at": "Γ", "conduction_bottom_at": "near k = (0.33, 0.33, 0.12)", "valence_spin_splitting_meV": 0, "valence_spin_splitting_coefficient_α_eV_Å": 0.06, "conduction_spin_splitting_meV": 260}, "structure": {"cell": {"a": 6.724, "c": 6.774}, "sites": [["Tl", "1a", 0, 0, 0], ["Mg", "1d", "1/3", "2/3", 0.5], ["Sb", "1f", "2/3", "1/3", 0.5], ["Cl", "6l", 0.0172, 0.3813, 0.7179]], "relaxed_in": "r²SCAN+rVV10", "starting_structure": "a calculated one from the Alexandria database"}, "ground_state": {"method": "r²SCAN+rVV10", "program": "dft", "energy_above_hull_meV_per_atom": 50, "magnetic_order": "none"}, "notes_on_the_results": {"notes": ["Without the coupling, neither edge is a threefold level that lies clear of the other bands, so no split-off energy is given.", "Spins at the valence edge: the band's two branches lie within 1 meV of each other. Near Γ they part by 2αk, with a linear coefficient α of 0.06 eV Å in every direction. The spins point towards the point or away from it, in a radial pattern, one way where k lies along [0 0 1] and the other way where it lies across that. Their component along any one axis makes up at most 40% of their squared length, with each direction of k weighted by its splitting squared. Rashba's pattern makes up 0% of the spins' squared length, with the same weights.", "Spins at the conduction edge: the next level's spin isn't opposed to the edge's. The edge and the nearest level with an opposed spin lie 260 meV apart, with their spins along [0 0 1]. The edge is a valley away from the k-points at which time reversal makes them meet, so it has no linear coefficient. Of such points the band comes nearest to the edge at A, 106 meV higher, near which its branches part by 2αk, with α of 0.47 eV Å along [0 0 1] and 0.42 across it."]}, "run_times": {"this_property": ["r²SCAN single point, 2 runs (9 atoms): 9 s (4×4×4 k-mesh) and 15 s (150 k-points) on 4 vCPUs.", "r²SCAN single point with band energies, 2 runs (9 atoms, 4×4×4 k-mesh): 14 s (bands at 9 k-points) and 18 s (bands at 35 k-points) on 4 vCPUs (Intel Xeon).", "r²SCAN+SOC single point with band energies (9 atoms, 4×4×4 k-mesh, with a search for the band edges over many further k-points): 19 s on 16 vCPUs (Intel Xeon).", "Together these used 8.8 vCPU-minutes."]}}